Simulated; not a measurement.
{"material": "amorphous Mg₀.₆Hf₀.₄O₁.₄ on monolayer MoS₂", "family": "amorphous insulators on monolayer channels", "design": {"channel": "MoS2", "host": "Mg", "guest": "Hf", "share": 0.4, "nitrogen": 0}, "what": "one cell of amorphous Mg₀.₆Hf₀.₄O₁.₄", "formula": "Hf19Mg28O66", "method": "Quenched from the melt with the learned potential PET-MAD, which also gave the vibrations, and relaxed with its cell in r²SCAN (our DFT code). The gap with vibrations is from one snapshot, so its difference from the gap at rest is noisy. A gap is at Γ. It passes over one filled level for every 20 anions, and up to as many empty ones that are spread over fewer than ten atoms. The optical permittivity is from r²SCAN in VASP.", "check_against_measurements": {"summary": "This method failed its check, against 20 barriers for holes by photoemission on MoS₂ and WS₂ of one or more layers. A change of insulator was 1.31 eV off (root mean square), where 0.5 was allowed and predicting no change gives 1.28. The values were 1.0 eV off, and the worst, one each of TiO₂ and ZnO, 2.5 eV. Three changes of channel on silica were 0.95 eV off, against 0.57. Six conduction edges by internal photoemission were from 0.4 eV too low to 1.4 eV too high. These figures are from before hydrogen was tethered to the anions in the melt. The channel's gap, which the barrier for electrons subtracts, is unchecked, as are the density, the permittivity and the bonds.", "properties": {}}, "caveats": ["By our own rule, a cell is partly crystallised if its cations' strongest Bragg peak is over half a perfect crystal's. Glassy ones have 0.15 to 0.4 of it, and some lie between.", "The hybrid's gaps of these glasses can miss those of real films by about 2 eV either way. Silica's is 9.9 eV against a measured 8.9 (Afanas'ev and Stesmans, 2000)."], "quench_ps": 14.4, "partly_crystallised": false, "density_g_cm3": 6.096, "optical_permittivity_zz": 3.383, "gap_ev": {"r2scan": 4.32, "hse06": 5.305, "dielectric_dependent_pbe0": 6.466, "dielectric_dependent_pbe0_with_vibrations": 6.249}, "cations": {"Hf": {"anions_around": 6.053, "median_bond_angstrom": 2.09}, "Mg": {"anions_around": 4.714, "median_bond_angstrom": 2.01}}, "largest_force_left_ev_angstrom": 0.024, "structure_from_learned_potential": {"lattice_angstrom": [[11.154, 0.0, 0.0], [0.0, 11.154, 0.0], [0.0, 0.0, 11.154]], "sites_fractional": [["Mg", 0.3204, 0.4437, 0.9295], ["Hf", 0.6426, 0.7572, 0.7044], ["Hf", 0.3243, 0.1481, 0.2276], ["Hf", 0.8263, 0.4174, 0.0924], ["Mg", 0.1101, 0.0529, 0.7683], ["O", 0.6573, 0.6589, 0.3143], ["O", 0.4172, 0.5799, 0.894], ["O", 0.3239, 0.5333, 0.5613], ["Mg", 0.2137, 0.6308, 0.1599], ["Mg", 0.1915, 0.307, 0.7538], ["O", 0.5957, 0.495, 0.5355], ["O", 0.6241, 0.0507, 0.0728], ["Hf", 0.7792, 0.7811, 0.3757], ["O", 0.4411, 0.2536, 0.5863], ["O", 0.0146, 0.652, 0.8883], ["O", 0.0094, 0.7126, 0.6207], ["O", 0.6823, 0.9249, 0.7533], ["O", 0.8148, 0.0888, 0.8664], ["O", 0.8364, 0.406, 0.5515], ["Hf", 0.1462, 0.7806, 0.8939], ["O", 0.4536, 0.8872, 0.8671], ["Mg", 0.5849, 0.2264, 0.3074], ["Hf", 0.4166, 0.4421, 0.2116], ["Hf", 0.5875, 0.4978, 0.9487], ["O", 0.1757, 0.2807, 0.5777], ["O", 0.9561, 0.2784, 0.144], ["Mg", 0.0592, 0.8613, 0.5467], ["O", 0.4913, 0.0747, 0.3195], ["O", 0.0425, 0.4704, 0.6697], ["Hf", 0.4826, 0.2841, 0.7687], ["O", 0.4049, 0.9719, 0.5752], ["Mg", 0.6052, 0.9867, 0.9061], ["Mg", 0.6962, 0.732, 0.0378], ["O", 0.2805, 0.1489, 0.7646], ["O", 0.6824, 0.3447, 0.0307], ["O", 0.4594, 0.2584, 0.1751], ["O", 0.022, 0.2477, 0.4117], ["Mg", 0.2941, 0.7467, 0.3701], ["O", 0.5218, 0.5624, 0.1071], ["Mg", 0.552, 0.2129, 0.0273], ["O", 0.8513, 0.6254, 0.4351], ["Mg", 0.6944, 0.4179, 0.6556], ["O", 0.468, 0.7241, 0.6725], ["Mg", 0.8911, 0.2811, 0.3079], ["Mg", 0.9815, 0.5868, 0.3111], ["O", 0.0953, 0.521, 0.4344], ["O", 0.6661, 0.2531, 0.7146], ["O", 0.0053, 0.8941, 0.8077], ["O", 0.5093, 0.132, 0.8675], ["Mg", 0.5069, 0.6978, 0.2403], ["Mg", 0.4149, 0.5538, 0.7156], ["O", 0.357, 0.6113, 0.2731], ["O", 0.8749, 0.1357, 0.5804], ["O", 0.5726, 0.4039, 0.3203], ["O", 0.3585, 0.0354, 0.0931], ["O", 0.9328, 0.3879, 0.9486], ["Hf", 0.0233, 0.8722, 0.2287], ["Mg", 0.0997, 0.0854, 0.4171], ["O", 0.0242, 0.226, 0.7478], ["O", 0.2328, 0.6888, 0.7542], ["O", 0.0327, 0.5398, 0.1394], ["O", 0.6938, 0.9336, 0.3189], ["O", 0.1204, 0.0205, 0.2547], ["O", 0.268, 0.7336, 0.0202], ["O", 0.823, 0.8096, 0.9544], ["Mg", 0.9343, 0.2204, 0.8936], ["Mg", 0.1769, 0.3592, 0.4187], ["O", 0.6106, 0.6886, 0.8873], ["Hf", 0.1039, 0.3811, 0.0758], ["Mg", 0.3525, 0.0396, 0.9007], ["Hf", 0.3027, 0.1373, 0.5774], ["O", 0.3325, 0.3686, 0.3502], ["O", 0.469, 0.3532, 0.9527], ["O", 0.6545, 0.0584, 0.5348], ["O", 0.2273, 0.7752, 0.5318], ["O", 0.1371, 0.0186, 0.5829], ["O", 0.9355, 0.9096, 0.408], ["Hf", 0.7034, 0.5066, 0.3959], ["Mg", 0.7483, 0.0467, 0.1894], ["Hf", 0.7374, 0.0963, 0.6904], ["Mg", 0.023, 0.4877, 0.8397], ["O", 0.7826, 0.6465, 0.7026], ["O", 0.2672, 0.4668, 0.1022], ["O", 0.7563, 0.1749, 0.3095], ["Mg", 0.9114, 0.7446, 0.776], ["O", 0.7728, 0.5749, 0.0337], ["O", 0.8837, 0.7445, 0.2218], ["O", 0.136, 0.743, 0.2804], ["O", 0.2666, 0.1366, 0.401], ["O", 0.5469, 0.803, 0.1015], ["O", 0.5749, 0.4547, 0.7723], ["Hf", 0.5397, 0.9474, 0.4448], ["Hf", 0.9818, 0.2923, 0.5877], ["Hf", 0.4434, 0.7411, 0.9652], ["Mg", 0.5028, 0.9595, 0.1723], ["O", 0.2351, 0.9207, 0.8128], ["O", 0.833, 0.4419, 0.2758], ["O", 0.0486, 0.0955, 0.9525], ["O", 0.1554, 0.3923, 0.9069], ["O", 0.3408, 0.3956, 0.7592], ["O", 0.444, 0.8369, 0.3357], ["Hf", 0.9166, 0.9619, 0.9547], ["Hf", 0.328, 0.8351, 0.6761], ["O", 0.0468, 0.8345, 0.0479], ["O", 0.9064, 0.0047, 0.136], ["Hf", 0.1624, 0.5975, 0.5862], ["Mg", 0.0521, 0.123, 0.1276], ["Mg", 0.8011, 0.0547, 0.4343], ["Mg", 0.4382, 0.4146, 0.4903], ["Mg", 0.9036, 0.5724, 0.5903], ["Mg", 0.9318, 0.6797, 0.0471], ["O", 0.6627, 0.8099, 0.5231], ["O", 0.1892, 0.2394, 0.1491]]}, "structure_after_r2scan": {"lattice_angstrom": [[11.279, 0.126, 0.009], [0.126, 11.083, 0.034], [0.009, 0.034, 11.175]], "sites_fractional": [["Mg", 0.3191, 0.4463, 0.9298], ["Hf", 0.6382, 0.7602, 0.7081], ["Hf", 0.3304, 0.1531, 0.2303], ["Hf", 0.8236, 0.4149, 0.0891], ["Mg", 0.1108, 0.0531, 0.7707], ["O", 0.6583, 0.6638, 0.3114], ["O", 0.4152, 0.5815, 0.8899], ["O", 0.3204, 0.5361, 0.5617], ["Mg", 0.2139, 0.6322, 0.1628], ["Mg", 0.1903, 0.31, 0.7528], ["O", 0.593, 0.468, 0.5156], ["O", 0.6253, 0.0535, 0.0754], ["Hf", 0.7807, 0.7812, 0.3795], ["O", 0.4372, 0.2486, 0.59], ["O", 0.0146, 0.6532, 0.8894], ["O", 0.0061, 0.7121, 0.6184], ["O", 0.6813, 0.9259, 0.7583], ["O", 0.821, 0.092, 0.8653], ["O", 0.8394, 0.4028, 0.5658], ["Hf", 0.1455, 0.779, 0.894], ["O", 0.4536, 0.885, 0.8714], ["Mg", 0.5886, 0.2307, 0.2995], ["Hf", 0.4217, 0.448, 0.2087], ["Hf", 0.5849, 0.4974, 0.9395], ["O", 0.1767, 0.2824, 0.5763], ["O", 0.9587, 0.2787, 0.141], ["Mg", 0.0562, 0.863, 0.5477], ["O", 0.4943, 0.0817, 0.3238], ["O", 0.0454, 0.4709, 0.6703], ["Hf", 0.4782, 0.2809, 0.77], ["O", 0.4036, 0.9696, 0.5753], ["Mg", 0.599, 0.9839, 0.9115], ["Mg", 0.6953, 0.7316, 0.0355], ["O", 0.2783, 0.148, 0.7648], ["O", 0.6832, 0.3465, 0.0212], ["O", 0.4591, 0.2607, 0.1699], ["O", 0.0213, 0.2455, 0.4121], ["Mg", 0.2982, 0.7525, 0.3695], ["O", 0.5173, 0.5726, 0.095], ["Mg", 0.5539, 0.2149, 0.0254], ["O", 0.8454, 0.619, 0.4385], ["Mg", 0.6861, 0.4027, 0.6458], ["O", 0.4659, 0.7247, 0.6707], ["Mg", 0.8947, 0.277, 0.3041], ["Mg", 0.973, 0.5769, 0.3109], ["O", 0.0964, 0.5155, 0.4286], ["O", 0.6579, 0.2449, 0.7177], ["O", 0.0064, 0.8945, 0.8089], ["O", 0.5018, 0.1303, 0.8733], ["Mg", 0.5091, 0.7034, 0.239], ["Mg", 0.4048, 0.5581, 0.716], ["O", 0.3627, 0.6151, 0.2724], ["O", 0.8761, 0.1345, 0.5841], ["O", 0.5901, 0.4105, 0.284], ["O", 0.3587, 0.0358, 0.0997], ["O", 0.9319, 0.3908, 0.9475], ["Hf", 0.0233, 0.8697, 0.2308], ["Mg", 0.1037, 0.0855, 0.4173], ["O", 0.028, 0.2265, 0.7489], ["O", 0.2295, 0.6872, 0.7521], ["O", 0.0385, 0.5428, 0.1417], ["O", 0.6925, 0.9328, 0.3188], ["O", 0.1145, 0.018, 0.2598], ["O", 0.2675, 0.7327, 0.0199], ["O", 0.8222, 0.8138, 0.9587], ["Mg", 0.9391, 0.2212, 0.8946], ["Mg", 0.1814, 0.3492, 0.4106], ["O", 0.6096, 0.6869, 0.887], ["Hf", 0.1055, 0.3838, 0.0783], ["Mg", 0.3498, 0.0365, 0.9037], ["Hf", 0.3007, 0.1355, 0.5797], ["O", 0.3432, 0.3697, 0.3499], ["O", 0.4696, 0.3559, 0.9497], ["O", 0.658, 0.0556, 0.5371], ["O", 0.2239, 0.7756, 0.5296], ["O", 0.1392, 0.0178, 0.5837], ["O", 0.9302, 0.9067, 0.4123], ["Hf", 0.7023, 0.5065, 0.3842], ["Mg", 0.7494, 0.0443, 0.1905], ["Hf", 0.7405, 0.093, 0.6928], ["Mg", 0.0234, 0.4892, 0.8401], ["O", 0.7814, 0.6549, 0.7059], ["O", 0.2695, 0.4663, 0.1032], ["O", 0.7585, 0.1758, 0.3084], ["Mg", 0.9104, 0.7484, 0.7775], ["O", 0.779, 0.5777, 0.0397], ["O", 0.8887, 0.7407, 0.2291], ["O", 0.1443, 0.7484, 0.2806], ["O", 0.2648, 0.1435, 0.4016], ["O", 0.5481, 0.8077, 0.1002], ["O", 0.5706, 0.4555, 0.7629], ["Hf", 0.5411, 0.9491, 0.4484], ["Hf", 0.9841, 0.2903, 0.5879], ["Hf", 0.4417, 0.7382, 0.9706], ["Mg", 0.5067, 0.9621, 0.1773], ["O", 0.2353, 0.9182, 0.8137], ["O", 0.84, 0.442, 0.2747], ["O", 0.0522, 0.0931, 0.955], ["O", 0.1557, 0.3926, 0.9094], ["O", 0.3378, 0.3964, 0.7597], ["O", 0.4468, 0.8425, 0.3359], ["Hf", 0.9183, 0.9631, 0.9578], ["Hf", 0.3222, 0.8319, 0.6733], ["O", 0.0467, 0.8326, 0.0499], ["O", 0.9073, 0.0063, 0.1372], ["Hf", 0.1561, 0.5951, 0.5791], ["Mg", 0.0562, 0.1223, 0.1295], ["Mg", 0.8016, 0.0563, 0.4366], ["Mg", 0.427, 0.4098, 0.4997], ["Mg", 0.897, 0.5721, 0.5965], ["Mg", 0.9329, 0.6808, 0.0501], ["O", 0.66, 0.809, 0.5251], ["O", 0.1884, 0.2428, 0.1599]]}, "run_times": ["r²SCAN and HSE06 on the channel in our DFT code, 2 runs (3 to 12 atoms): 8 to 30 s each on 16 vCPUs (AMD EPYC, Intel Xeon).", "melt, quench and vibrations of the glass with PET-MAD, 6 runs (113 atoms): 3,678 to 3,972 s each on 4 vCPUs (AMD EPYC).", "r²SCAN relaxation of the glass in our DFT code, 6 runs (113 atoms): 161 to 482 s each on 16 vCPUs (AMD EPYC, Intel Xeon).", "levels of the glass in our DFT code, once with HSE06 and twice with dielectric-dependent PBE0, 6 runs (113 atoms): 420 to 601 s each on 16 vCPUs (AMD EPYC).", "melt and quench of the film with PET-MAD, 16 runs (137 atoms): 1,039 to 3,076 s each on 4 vCPUs (AMD EPYC, Intel Xeon).", "relaxation of the sheet on the film with PET-MAD and D3, 16 runs (173 atoms): 224 to 671 s each on 4 vCPUs (AMD EPYC, Intel Xeon).", "r²SCAN+rVV10 relaxation of the stack in our DFT code, 16 runs (173 atoms): 75 to 170 s each on 16 vCPUs (AMD EPYC, Intel Xeon)."]}